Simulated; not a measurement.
{"formula": "NaBaB9O15", "space_group": "R3c", "property": "spontaneous polarisation and its reversal", "method": {"name": "r²SCAN, by the Berry phase along a path from a relaxed non-polar structure, at 0 K", "program": "The DFT code, with our own scripts for that structure, the path, the branch and the barrier", "known_error": "In our tests on 22 ferroelectric phases, the polarisation at 0 K was typically 28% from the one measured at finite temperature and usually too high, by half or more in all five with barriers under 5 meV per atom. At worst it was 6.6 times the measured one in SrBi₂Ta₂O₉ and 3.5 times in Sn₂P₂S₆, or 1.9 and 2.3 times other published values, which we took up only after seeing those misses. No measurement tests the barrier or the field."}, "notes": ["The polarisation is the change from the reference, a non-polar structure halfway to the reversed crystal, on the one branch that the Berry phase follows over 6 points of a path from there to the crystal, which are interpolated and not relaxed. It is the charge that this route carries, and one that moves other atoms, or turns whole molecules, can give another size or the opposite sign.", "The reference was relaxed with its symmetry held, and is given with its own axes, origin and order of sites.", "The shifts of the crystal's sites run from the reference to the crystal, and are measured from the mean of the O atoms.", "The reference is the top of the path. Another route could be easier.", "The ideal field comes from the path's steepest slope of the energy against the polarisation, with the whole crystal turning over at once. Real crystals switch at far lower fields, by moving the walls between domains, if they don't break down first.", "Of four far references that were found, DFT was given only the two that a learned potential, PET-OMat, chose after relaxing each itself. No value here is the potential's.", "References were sought only in the crystal's primitive cell. An antipolar order that needs a larger cell wasn't tried, and could lie far lower, even below the crystal.", "The remaining notes are on the crystal's structure and ground state.", "The gap in r²SCAN is typically 20 to 30% too narrow, by our tests."], "caution": "Some of these results are doubtful; see the notes after them.", "structure": {"cell": {"a": 11.117, "c": 17.438}, "sites": [["Na", "6a", 0, 0, -0.0001], ["Ba", "6a", 0, 0, 0.2202], ["B", "18b", 0.0557, 0.453, 0.0477], ["B", "18b", 0.1074, 0.3368, 0.7739], ["B", "18b", 0.1211, 0.3865, 0.1653], ["O", "18b", 0.0107, 0.256, 0.1598], ["O", "18b", 0.0837, 0.4078, 0.389], ["O", "18b", 0.0961, 0.5373, 0.9856], ["O", "18b", 0.1515, 0.4817, 0.1061], ["O", "18b", 0.2083, 0.434, 0.2265]], "relaxed_in": "r²SCAN", "starting_structure": "a calculated one from the Materials Project"}, "values": {"spontaneous_polarisation_μC_per_cm2": 11.2, "switching_barrier_upper_bound_meV_per_atom": 10.7, "polar_well_depth_upper_bound_meV_per_atom": 10.7, "ideal_switching_field_upper_bound_MV_per_cm": 19.7, "its_components_along_the_axes_μC_per_cm2": {"c": 11.2}, "quanta_between_branches_μC_per_cm2": {"c": 44.9}, "shifts_along_the_polarisation_Å": {"Na": 1.04, "Ba": 0.53, "B1": 0.01, "B2": 0.01, "B3": -0.02, "O1": 0.0, "O2": 0.03, "O3": -0.02, "O4": -0.01, "O5": 0.0}, "reference_band_gap_eV": 5.99, "reference_energy_above_the_crystal_meV_per_atom": 10.7, "reference_structure": {"space_group": "R-3c", "cell": {"a": 11.322, "c": 17.246}, "sites": [["Na", "6a", 0, 0, 0.25], ["Ba", "6b", 0, 0, 0], ["B", "18e", 0.4406, 0, 0.25], ["B", "36f", 0.0494, 0.4488, 0.8571], ["O", "18e", 0.1913, 0, 0.25], ["O", "36f", 0.0067, 0.2549, 0.9695], ["O", "36f", 0.0952, 0.537, 0.7967]]}}, "ground_state": {"method": "r²SCAN", "program": "dft", "energy_above_hull_meV_per_atom": 0, "magnetic_order": "none"}, "notes_on_the_results": {"notes": ["The path has a gap at every point that was calculated.", "The search went on to far references, which take a large shear, or a shift of over 1.2 Å for some atom or 0.56 Å as a root mean square. Their paths' values are printed only for comparison, since a real crystal may well not switch by so long a route.", "A far one, in space group R-3c, lies 301 meV per atom above the crystal. Its unrelaxed path's barrier is 423 meV per atom, and it carries 33.7 μC/cm².", "A far one, in space group R-3c, lies 301 meV per atom above the crystal. Its unrelaxed path's barrier is 432 meV per atom, and it carries 56.2 μC/cm²."]}, "run_times": {"this_property": ["r²SCAN relaxation, 5 runs (52 atoms, 3×3×3 k-mesh): from 12 s (2 steps) to 39 s (13 steps) on 16 vCPUs (Intel Xeon), summing to 2.0 min.", "r²SCAN single point, 3 runs (52 atoms): from 21 s (72 k-points) to 26 s (80 k-points) on 16 vCPUs (Intel Xeon), summing to 72 s.", "r²SCAN single point with band energies, 6 runs (52 atoms, 3×3×3 k-mesh): from 9 s (bands at 14 k-points) to 43 s (bands at 28 k-points) on 16 vCPUs, summing to 2.4 min.", "r²SCAN single point with Berry-phase polarisation, 26 runs (52 atoms, 3×3×3 k-mesh): 31 to 63 s each on 4 vCPUs (Intel Xeon), summing to 23 min.", "The learned potential PET-OMat, screening of polarisation-switching paths (52 atoms, 4 paths): 42 s on 4 vCPUs (Intel Xeon).", "Together these used 3.1 vCPU-hours."]}}